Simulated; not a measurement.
{"material": "amorphous SiO₂/largely crystalline HfO₂ with an oxide layer of 50% Nb and 50% Sn", "family": "dipole layers between amorphous silica and largely crystalline hafnia", "design": {"dopant": "Sn", "codopant": "Nb", "share": 50}, "added_cations_1e14_per_cm2": {"Nb": 3.63, "Sn": 3.63}, "method": "Learned potentials made this structure. NEP89 quenched the two films, and PET-MAD relaxed them, and then, with every mass set to 25 u, melted the middle of the stack at 5000 K, held it at 3200 K for 4.5 ps, cooled it to 1400 K in 9 ps and then to 100 K, and relaxed it. r²SCAN at 500 eV (PAW, Γ point, dipole correction) then relaxed it for up to 12 steps, towards 0.12 eV/Å. Atoms tagged 0 stayed where the potentials put them, and those tagged 2 moved as one body. The undoped stacks' and crystalline oxides' values were calculated beforehand in the DFT code, with the same PAW files. A threshold shift is the vacuum step of a blank, which is the same stack with a layer of HfO₂, less this stack's.", "check_against_measurements": "This method missed its check: for six elements, differences between mean shifts were 0.32 V off, where 0.25 was allowed and predicting no change gives 0.44. That supports a large change's direction, and not its size. The other quantities are unchecked. No measured shift was compared for Nb. No measured shift was compared for Sn.", "limits": "There is no silicon channel, gate metal or fixed charge, and the layer was put at the interface by hand. The potentials have no explicit long-range electrostatics. PET-MAD's energies favour large dipoles more than r²SCAN's do, so it probably exaggerates differences between layers. The slab's free faces can set its gap. The melt's height is fixed by an assumed volume for each oxide, which the added thickness mostly repeats.", "note": "This is one small glass. Its step scatters from glass to glass by 0.6 to 1.2 V, depending on the layer, so only the mean of many is a prediction. A state's shares are as the DFT code divides it among the atoms, and another division would give other shares.", "zero_of_the_shifts": "The blank only adds HfO₂ to HfO₂, which should shift nothing, yet its vacuum step lies 0.26 ± 0.05 V from that of the stack with no layer, for an unknown cause. So the zero of these shifts is unsure by about that much, and those from the blank were mostly more negative than the measured ones. This layer's mean shift is negative from the blank and positive from the stack with no layer, so the calculation doesn't show which way it moves a threshold.", "threshold_shift_of_all_cells_V": {"mean": -0.095, "standard_error": 0.073, "cells": 119, "mean_from_the_stack_with_no_layer": 0.182}, "r2SCAN": {"vacuum_step_hafnia_less_silica_eV": -1.361, "slab_gap_eV": 2.651, "highest_filled_state_shares": {"Si": 0.0, "O": 0.94, "Hf": 0.06, "Nb": 0.0, "Sn": 0.0}, "lowest_empty_state_shares": {"Si": 0.01, "O": 0.45, "Hf": 0.03, "Nb": 0.3, "Sn": 0.2}, "threshold_shift_V": 0.201, "largest_force_left_eV_per_angstrom": 0.051, "dopants": {"Nb": {"effective_coordination_number": 5.12, "oxygen_bond_angstrom": 1.943, "share_of_its_oxygens_on_Si": 0.25, "share_of_its_oxygens_on_Hf": 0.6}, "Sn": {"effective_coordination_number": 5.18, "oxygen_bond_angstrom": 2.053, "share_of_its_oxygens_on_Si": 0.28, "share_of_its_oxygens_on_Hf": 0.5}}, "Si_O_Si_bridges": 41, "oxygens_on_one_Si": 14, "O_O_bonds": 0}, "structure_from_the_learned_potentials": {"cell_angstrom": [10.5, 10.5, 30.0], "elements": "Si Si O O Si O Si O Si Si O O O O O O Si O O Si O O Si O O O O O Si O O O O Si O O Si Si O O Si O Si Si O O Si Si O O O O O O Si O O O O O O O Si O O Si O Si Si O O Si O O O O O O Hf O Hf O O O Hf O O O O O O O Hf O O Hf O O O Hf O Hf Hf Hf Hf O Hf O Hf Hf O Hf O O O O O Hf O O Hf Hf O O Hf Hf O O O O O O O O O Hf Hf O O O Hf O Hf Hf Nb Sn O O O Nb O O O O O O O O O O Nb O O O O O Nb Sn Sn Sn", "tags": "01010000111000011101111001001111111001100001110001010110001110011110111022211112211121111122122211112122122121122121211221212111121112221121111211111111111111111111111111", "positions_angstrom": [[4.026, 0.804, 6.217], [9.336, 3.06, 18.074], [7.85, 9.579, 5.371], [8.406, 8.243, 12.006], [6.425, 9.243, 6.129], [7.815, 1.216, 8.585], [9.622, 6.257, 6.046], [5.628, 2.714, 8.864], [7.534, 6.991, 11.433], [3.021, 2.152, 10.989], [8.941, 1.59, 18.614], [0.784, 2.546, 5.526], [5.471, 4.987, 5.577], [0.204, 5.222, 5.346], [9.85, 6.064, 7.665], [6.788, 7.313, 10.01], [7.014, 2.174, 9.605], [1.65, 6.496, 8.798], [6.724, 6.075, 7.638], [5.759, 6.582, 8.965], [7.945, 3.432, 10.01], [3.512, 3.533, 10.307], [2.184, 0.666, 13.164], [9.876, 7.841, 5.699], [8.093, 5.905, 5.537], [3.725, 7.837, 13.689], [2.8, 4.302, 5.465], [1.184, 4.244, 7.539], [9.088, 4.232, 10.85], [4.29, 1.319, 11.524], [10.328, 4.651, 9.863], [2.112, 1.489, 9.816], [7.916, 6.16, 15.237], [4.63, 3.956, 9.178], [5.384, 5.226, 9.793], [3.598, 0.368, 7.75], [8.024, 10.09, 8.494], [2.682, 7.759, 9.2], [8.397, 5.617, 11.384], [4.524, 2.376, 6.061], [1.084, 0.961, 5.829], [5.212, 10.276, 5.745], [9.383, 9.387, 5.941], [9.209, 9.542, 11.374], [9.186, 4.023, 19.393], [5.136, 1.132, 16.047], [1.238, 4.073, 5.927], [2.177, 0.593, 8.539], [4.113, 4.438, 7.718], [8.195, 3.358, 14.048], [6.049, 7.687, 5.73], [4.296, 7.381, 8.741], [2.629, 0.649, 5.349], [8.392, 9.668, 9.979], [5.715, 0.744, 12.089], [6.734, 9.429, 7.731], [9.28, 9.691, 7.546], [1.032, 0.646, 7.417], [6.7, 1.28, 10.926], [1.992, 2.034, 12.262], [2.643, 7.72, 10.833], [10.432, 10.447, 5.248], [4.257, 4.004, 6.161], [9.278, 0.392, 12.259], [3.116, 2.589, 16.232], [1.55, 8.489, 11.737], [0.854, 0.572, 14.111], [0.467, 5.274, 8.559], [3.563, 1.102, 15.677], [0.204, 9.0, 11.005], [2.181, 9.318, 8.9], [6.55, 6.152, 6.044], [5.47, 9.764, 23.94], [7.936, 8.345, 22.598], [2.92, 9.888, 24.053], [5.743, 1.414, 18.656], [9.82, 3.3, 11.921], [0.232, 1.172, 22.069], [1.468, 3.991, 16.176], [10.443, 9.916, 24.096], [9.772, 1.341, 23.744], [8.725, 4.162, 17.022], [0.168, 8.236, 22.04], [0.805, 5.413, 17.799], [9.538, 4.679, 23.611], [9.441, 6.407, 20.06], [2.753, 1.034, 18.861], [3.714, 7.832, 17.512], [1.147, 9.944, 20.287], [0.247, 4.767, 21.974], [3.031, 6.546, 23.981], [7.96, 4.493, 22.427], [0.854, 1.244, 19.282], [0.535, 3.004, 23.89], [8.404, 6.371, 24.071], [6.691, 9.95, 22.37], [1.291, 8.321, 15.728], [4.063, 4.42, 17.95], [5.404, 4.898, 21.976], [0.488, 4.936, 19.855], [5.499, 1.289, 22.135], [5.286, 8.015, 19.726], [4.175, 8.228, 23.492], [1.864, 3.0, 22.364], [7.831, 5.626, 18.961], [2.687, 8.255, 22.078], [1.576, 9.951, 22.447], [0.423, 2.842, 17.692], [4.226, 1.041, 23.744], [4.856, 4.61, 20.008], [1.43, 6.599, 20.37], [9.597, 8.02, 23.648], [0.344, 6.431, 23.952], [5.389, 8.231, 21.815], [2.765, 4.793, 22.137], [1.221, 3.012, 20.29], [5.752, 1.732, 24.752], [4.49, 1.002, 20.14], [0.507, 5.851, 15.34], [8.622, 2.951, 24.452], [6.901, 6.32, 22.554], [4.516, 6.161, 16.878], [8.01, 0.861, 23.022], [6.79, 6.502, 20.424], [4.294, 4.928, 23.646], [7.299, 7.988, 16.443], [4.171, 6.421, 19.7], [6.53, 8.743, 18.261], [0.496, 3.14, 14.776], [3.451, 3.005, 23.815], [7.144, 2.374, 16.37], [6.299, 10.172, 20.413], [7.644, 10.228, 16.776], [5.523, 6.757, 23.928], [2.705, 1.137, 22.223], [1.658, 6.455, 22.383], [5.286, 2.92, 17.264], [0.918, 8.1, 18.208], [5.983, 4.284, 24.432], [2.991, 5.521, 15.537], [7.503, 0.026, 18.768], [3.885, 9.498, 19.63], [10.394, 8.213, 19.978], [6.812, 2.798, 23.513], [7.073, 0.811, 15.264], [2.572, 9.423, 18.034], [8.85, 6.93, 17.636], [5.532, 9.643, 12.331], [6.704, 9.336, 14.743], [5.527, 8.184, 13.628], [2.294, 9.831, 12.31], [5.718, 4.404, 15.849], [6.398, 6.373, 17.661], [6.34, 1.253, 13.525], [3.481, 0.922, 14.076], [0.624, 0.069, 17.546], [1.054, 7.459, 12.89], [9.038, 0.866, 14.976], [6.446, 4.021, 18.921], [4.004, 2.894, 20.438], [7.6, 4.388, 15.431], [8.925, 9.463, 19.641], [9.353, 8.479, 15.884], [6.347, 6.859, 12.586], [2.875, 10.305, 16.278], [5.564, 7.303, 15.433], [0.062, 7.016, 16.794], [0.052, 10.076, 15.707], [9.78, 2.08, 13.448], [2.09, 6.964, 14.451]]}, "structure_after_r2SCAN": {"cell_angstrom": [10.5, 10.5, 30.0], "elements": "Si Si O O Si O Si O Si Si O O O O O O Si O O Si O O Si O O O O O Si O O O O Si O O Si Si O O Si O Si Si O O Si Si O O O O O O Si O O O O O O O Si O O Si O Si Si O O Si O O O O O O Hf O Hf O O O Hf O O O O O O O Hf O O Hf O O O Hf O Hf Hf Hf Hf O Hf O Hf Hf O Hf O O O O O Hf O O Hf Hf O O Hf Hf O O O O O O O O O Hf Hf O O O Hf O Hf Hf Nb Sn O O O Nb O O O O O O O O O O Nb O O O O O Nb Sn Sn Sn", "tags": "01010000111000011101111001001111111001100001110001010110001110011110111022211112211121111122122211112122122121122121211221212111121112221121111211111111111111111111111111", "positions_angstrom": [[4.026, 0.804, 6.217], [9.052, 3.012, 17.98], [7.85, 9.579, 5.371], [8.34, 8.243, 12.02], [6.425, 9.243, 6.129], [7.815, 1.216, 8.585], [9.622, 6.257, 6.046], [5.628, 2.714, 8.864], [7.471, 6.998, 11.429], [2.951, 2.186, 10.97], [8.669, 1.538, 18.536], [0.784, 2.546, 5.526], [5.471, 4.987, 5.577], [0.204, 5.222, 5.346], [9.85, 6.064, 7.665], [6.76, 7.328, 9.994], [7.0, 2.166, 9.6], [1.641, 6.496, 8.8], [6.724, 6.075, 7.638], [5.742, 6.582, 8.957], [7.917, 3.426, 10.014], [3.482, 3.553, 10.287], [2.016, 0.714, 13.118], [9.876, 7.841, 5.699], [8.093, 5.905, 5.537], [3.529, 7.809, 13.617], [2.8, 4.302, 5.465], [1.184, 4.244, 7.539], [9.049, 4.254, 10.836], [4.2, 1.334, 11.504], [10.303, 4.654, 9.858], [2.065, 1.517, 9.788], [7.701, 6.134, 15.194], [4.626, 3.954, 9.176], [5.381, 5.225, 9.79], [3.598, 0.368, 7.75], [8.024, 10.09, 8.494], [2.661, 7.765, 9.204], [8.341, 5.63, 11.369], [4.524, 2.376, 6.061], [1.084, 0.961, 5.829], [5.212, 10.276, 5.745], [9.383, 9.387, 5.941], [9.113, 9.548, 11.369], [8.876, 3.963, 19.307], [4.929, 1.109, 16.008], [1.238, 4.073, 5.927], [2.177, 0.593, 8.539], [4.113, 4.438, 7.718], [7.982, 3.329, 13.986], [6.049, 7.687, 5.73], [4.271, 7.38, 8.759], [2.629, 0.649, 5.349], [8.298, 9.649, 9.982], [5.612, 0.722, 12.027], [6.734, 9.429, 7.731], [9.28, 9.691, 7.546], [1.032, 0.646, 7.417], [6.634, 1.266, 10.905], [1.896, 2.088, 12.22], [2.557, 7.74, 10.838], [10.432, 10.447, 5.248], [4.257, 4.004, 6.161], [9.133, 0.403, 12.244], [2.904, 2.57, 16.23], [1.444, 8.538, 11.689], [0.673, 0.584, 14.05], [0.467, 5.274, 8.559], [3.348, 1.091, 15.658], [0.111, 9.066, 10.947], [2.178, 9.334, 8.914], [6.55, 6.152, 6.044], [5.106, 9.704, 23.883], [7.572, 8.284, 22.54], [2.556, 9.827, 23.996], [5.459, 1.372, 18.588], [9.755, 3.338, 11.941], [-0.136, 1.118, 22.016], [1.233, 3.991, 16.146], [10.079, 9.855, 24.039], [9.408, 1.281, 23.686], [8.48, 4.159, 16.945], [-0.204, 8.164, 21.975], [0.508, 5.383, 17.724], [9.175, 4.618, 23.553], [9.116, 6.346, 20.0], [2.445, 0.987, 18.822], [3.447, 7.78, 17.442], [0.808, 9.884, 20.236], [-0.116, 4.706, 21.91], [2.667, 6.485, 23.924], [7.596, 4.433, 22.369], [0.541, 1.184, 19.209], [0.171, 2.944, 23.833], [8.04, 6.31, 24.014], [6.327, 9.889, 22.313], [1.06, 8.305, 15.659], [3.822, 4.455, 17.86], [5.051, 4.829, 21.926], [0.163, 4.873, 19.799], [5.135, 1.228, 22.077], [4.969, 7.971, 19.661], [3.811, 8.167, 23.434], [1.501, 2.94, 22.307], [7.55, 5.584, 18.87], [2.324, 8.194, 22.02], [1.212, 9.89, 22.39], [0.148, 2.813, 17.631], [3.863, 0.981, 23.687], [4.586, 4.624, 19.923], [1.086, 6.538, 20.305], [9.233, 7.96, 23.591], [-0.02, 6.37, 23.895], [5.039, 8.176, 21.755], [2.401, 4.732, 22.079], [0.894, 2.943, 20.234], [5.388, 1.671, 24.695], [4.189, 0.983, 20.056], [0.283, 5.847, 15.251], [8.258, 2.89, 24.395], [6.537, 6.259, 22.496], [4.28, 6.142, 16.73], [7.646, 0.8, 22.965], [6.436, 6.393, 20.339], [3.93, 4.868, 23.588], [7.057, 7.977, 16.385], [3.823, 6.413, 19.711], [6.234, 8.718, 18.186], [0.296, 3.112, 14.76], [3.087, 2.945, 23.758], [6.924, 2.379, 16.323], [5.985, 10.124, 20.351], [7.42, 10.189, 16.722], [5.159, 6.697, 23.871], [2.341, 1.076, 22.166], [1.294, 6.394, 22.326], [5.051, 2.923, 17.209], [0.647, 8.056, 18.14], [5.619, 4.223, 24.375], [2.76, 5.493, 15.421], [7.193, -0.015, 18.714], [3.582, 9.458, 19.557], [10.077, 8.16, 19.903], [6.448, 2.738, 23.455], [6.843, 0.792, 15.236], [2.296, 9.374, 17.962], [8.594, 6.941, 17.588], [5.403, 9.618, 12.235], [6.465, 9.33, 14.679], [5.336, 8.17, 13.535], [2.175, 9.882, 12.264], [5.465, 4.375, 15.752], [6.13, 6.343, 17.584], [6.176, 1.231, 13.483], [3.29, 0.953, 14.059], [0.371, 0.028, 17.452], [0.871, 7.527, 12.828], [8.828, 0.858, 14.94], [6.166, 3.978, 18.819], [3.739, 2.888, 20.307], [7.353, 4.366, 15.358], [8.61, 9.418, 19.584], [9.115, 8.457, 15.788], [6.243, 6.86, 12.543], [2.676, 10.281, 16.242], [5.353, 7.291, 15.344], [-0.195, 6.992, 16.715], [-0.182, 10.052, 15.606], [9.581, 2.084, 13.425], [1.868, 6.963, 14.374]]}, "run_times": ["melt and quench of 2 cells with the learned potential PET-MAD, 64 runs (170 atoms): 2,131 to 8,545 s each on 4 vCPUs (AMD EPYC, Intel Xeon).", "r²SCAN relaxation, 128 runs (170 atoms): 104 to 881 s each on 16 vCPUs (AMD EPYC, Intel Xeon).", "HSE06 single point, 3 runs (170 atoms): 659 to 1,040 s each on 16 vCPUs (AMD EPYC, Intel Xeon)."]}